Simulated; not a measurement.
{"formula": "CaFe2O2(AsO4)2", "space_group": "C2/m", "property": "electric field gradients and quadrupole couplings", "method": {"name": "r²SCAN+U (U = 2.5 eV on Fe)", "program": "dft", "known_error": "In our tests on 74 crystals, none a known magnet or with a U, 83 quadrupole couplings lay typically 10% from the measured ones, but small ones can be far off, and in four salts with nearly degenerate d orbitals Fe's Mössbauer splittings were mostly 1.6 to 3 times too large."}, "notes": ["The gradients are for atoms at rest. Vzz is the tensor's principal value of largest size. A coupling is the size of eQVzz/h, for the isotope's tabulated quadrupole moment Q (Stone, IAEA, INDC(NDS)-0833, 2021). A site's number counts its element's sites in the structure's order.", "The gradients are those of the magnetic state, whose order, uneven filling of the orbitals or slight distortion can give a site a gradient or an asymmetry that the structure's symmetry forbids. Where it makes a site's atoms differ, the largest is given. An NQR line leaves out the hyperfine field of that order, which would split it.", "The remaining notes are on the crystal's structure and ground state.", "In our tests on oxides, the gap in r²SCAN with a U missed measured ones by 0.5 eV on average, and was about as often too wide as too narrow.", "r²SCAN+U can choose the wrong magnetic order, or give one to a crystal that really has none."], "caution": "The crystal's structure or ground state is in some doubt; see the notes after the results.", "values": {"sites": {"Ca": {"Vzz_1e21_V_per_m2": -3.15, "asymmetry": 0.3, "isotope": "43Ca", "quadrupole_coupling_size_MHz": 3.11, "highest_NQR_line_MHz": 0.66}, "Fe": {"Vzz_1e21_V_per_m2": -7.01, "asymmetry": 0.76}, "As": {"Vzz_1e21_V_per_m2": -10.2, "asymmetry": 0.48, "Vzz_axis": "towards a neighbouring O", "isotope": "75As", "quadrupole_coupling_size_MHz": 76.9, "highest_NQR_line_MHz": 39.9}, "O1": {"Vzz_1e21_V_per_m2": -11.1, "asymmetry": 0.27, "isotope": "17O", "quadrupole_coupling_size_MHz": 6.84, "highest_NQR_line_MHz": 2.02}, "O2": {"Vzz_1e21_V_per_m2": 13.9, "asymmetry": 0.1, "isotope": "17O", "quadrupole_coupling_size_MHz": 8.63, "highest_NQR_line_MHz": 2.58}, "O3": {"Vzz_1e21_V_per_m2": 11.7, "asymmetry": 0.68, "isotope": "17O", "quadrupole_coupling_size_MHz": 7.27, "highest_NQR_line_MHz": 2.03}, "O4": {"Vzz_1e21_V_per_m2": 12.2, "asymmetry": 0.78, "isotope": "17O", "quadrupole_coupling_size_MHz": 7.58, "highest_NQR_line_MHz": 2.08}}}, "structure": {"cell": {"a": 8.846, "b": 5.886, "c": 7.706, "beta": 113.95}, "sites": [["Ca", "2a", 0, 0, 0], ["Fe", "4f", 0.25, 0.25, 0.5], ["As", "4i", 0.4236, 0, 0.2161], ["O", "4i", 0.1719, 0, 0.5724], ["O", "4i", 0.2721, 0, 0.0043], ["O", "4i", 0.3347, 0, 0.3792], ["O", "8j", 0.0461, 0.2651, 0.2597]], "relaxed_in": "r²SCAN+U (U = 2.5 eV on Fe)", "starting_structure": "a calculated one from the Alexandria database"}, "ground_state": {"method": "r²SCAN+U", "program": "dft", "energy_above_hull_meV_per_atom": 156, "magnetic_order": "antiferromagnetic"}, "notes_on_the_results": {"notes": ["By Löwdin's projections, As's p orbital along the axis of Vzz holds 0.67 electrons, and the two across it 0.66 each on average. These counts move charge from anions to cations, so they compare only between sites with like neighbours, and to about 0.03 electron. In our tests an imbalance of under 0.2 electron followed the gradient poorly.", "The remaining notes are on the crystal's structure and ground state.", "Another structure of this formula, one from the Materials Project in space group Cccm, lies 18 meV per atom below the crystal.", "The electrons with a U may settle in several states, and this is the lowest that a search found in this cell."]}, "run_times": {"this_property": ["r²SCAN+U single point with electric field gradients (30 atoms, 128 k-points, spin-polarised): 57 s on 16 vCPUs (AMD EPYC).", "r²SCAN+U single point (30 atoms, 128 k-points, spin-polarised): 61 s on 16 vCPUs (AMD EPYC).", "Together these used 31 vCPU-minutes."]}}